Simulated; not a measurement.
{"formula": "V9GaGe2", "space_group": "Pmmm", "property": "magnetic ground state among collinear orders", "method": {"name": "r²SCAN", "program": "dft", "known_error": "On metals of V to Ni other than oxides and halides in our tests, it told rightly whether a magnet has a net moment or is an antiferromagnet in 82 of 96, made strong magnets' net moments 14% too large on average, and gave moments to 13 of 22 that have no magnetic order. Its competing phases and elements may have used any of our builds. Put on one zero, their energies agreed within 0.13 meV per atom in nine of ten, but about one magnetic run in fifty ended in another state."}, "notes": ["The moments are spins alone, and a site's is that within a sphere whose radius is about 0.4 of its atom's shortest bond.", "A label such as V1 counts that element's sites, in the structure's order.", "Plain r²SCAN's moments in the antiferromagnetic metals that we tested were about right where the measured ones are large, but 1 to 2 μB too high where those are about 2 μB or less. Plain r²SCAN also gives moments, small or large, to many metals that have no magnetic order."], "caution": "Some of these results are doubtful; see the notes after them.", "values": {"magnetic_order": "antiferromagnetic", "kind_of_order_is_decided_in_this_method": false, "net_moment_μB_per_formula_unit": 0.0, "site_moments_μB": {"V1": [0.05, -0.05], "V2": [0.5, -0.5], "V3": [0.55, -0.55], "V4": [0.85, -0.85], "V5": [0.96, -0.96], "V6": [0.08, -0.08], "V7": [0.44, -0.44]}, "list_of_orders": [{"order": "parallel spins (0.3 μB on only 8/9 of the V)", "energy_meV_per_magnetic_atom": 0}, {"order": "parallel spins (0.2 μB on only 8/9 of the V)", "energy_meV_per_magnetic_atom": 0.1}, {"order": "the ground state's order (spins opposed in all of the V7–V7 pairs at 2.36 Å, none at 2.38 Å and 4/5 at 4.74 Å)", "energy_meV_per_magnetic_atom": 2.5}]}, "structure": {"cell": {"a": 4.758, "b": 4.758, "c": 14.248}, "sites": [["V", "2i", 0.2461, 0, 0], ["V", "2n", 0, 0.2473, 0.5], ["V", "2t", 0.5, 0.5, 0.0839], ["V", "2t", 0.5, 0.5, 0.2497], ["V", "2t", 0.5, 0.5, 0.4166], ["V", "4u", 0, 0.2473, 0.1646], ["V", "4w", 0.2498, 0, 0.3326], ["Ga", "2r", 0, 0.5, 0.3324], ["Ge", "1d", 0.5, 0, 0.5], ["Ge", "1e", 0, 0.5, 0], ["Ge", "2s", 0.5, 0, 0.1656]], "relaxed_in": "r²SCAN", "starting_structure": "a calculated one from the Materials Project"}, "ground_state": {"method": "r²SCAN", "program": "dft", "energy_above_hull_meV_per_atom": 17}, "notes_on_the_results": {"notes": ["By their coarse meshes of k-points, the list's energies can be several meV off.", "The magnetic order is undecided, since the lowest states are too close to rank with confidence. One of them has a net moment of 2.9 μB per formula unit, and the values are for another. Spins are opposed in all of the V3–V4 pairs at 2.36 Å and in all of the V4–V5 pairs at 2.38 Å.", "This is the lowest state found from 87 collinear starts. The list's distances and energies, per magnetic atom, are from rougher runs with fewer k-points, on the structure relaxed from parallel spins. With the two compared states relaxed and with the full k-points, this state lies 3.4 meV per magnetic atom below parallel spins. The list leaves out further states, from +5.8 up. The atoms that count as magnetic here are 4/9 of the V.", "In its magnetic order, a distortion shifts atoms by up to 0.01 Å, which is averaged out in the structure that is given."]}}